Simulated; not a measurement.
{"formula": "CaS", "space_group": "P6_3/mmc", "property": "spin–orbit splittings at the band edges", "method": {"name": "r²SCAN with spin–orbit coupling", "program": "dft", "known_error": "In our tests on 11 semiconductors with no atom heavier than tellurium, r²SCAN's split-off energies were typically 5% under the measured ones (in Carrier and Wei, arXiv:cond-mat/0403409), while its gaps are usually too narrow, and its spin splittings have had only one test against measurement (Sakano et al., arXiv:1205.3005)."}, "notes": ["The bands, and so the gap, were made self-consistent with spin–orbit coupling, with no atom moved.", "The crystal has an inversion, which with time reversal keeps every level twofold, so no band's spins are split.", "The remaining notes are on the crystal's structure and ground state.", "The gap in r²SCAN is typically 20 to 30% too narrow, by our tests."], "structure": {"cell": {"a": 3.959, "c": 6.896}, "sites": [["Ca", "2a", 0, 0, 0], ["S", "2c", "1/3", "2/3", 0.25]], "relaxed_in": "r²SCAN", "starting_structure": "a calculated one from the Alexandria database"}, "values": {"r²SCAN_gap_without_the_coupling_eV": 3.02, "r²SCAN_gap_with_the_coupling_eV": 2.99, "valence_top_at": "Γ", "conduction_bottom_at": "M", "valence_spin_splitting_meV": 0, "valence_spin_splitting_coefficient_α_eV_Å": 0, "conduction_spin_splitting_meV": 0, "conduction_spin_splitting_coefficient_α_eV_Å": 0}, "measured": ["Measured on CaS (NaCl type, Fm-3m): band gap 4.43 eV (single crystal, 2 K, indirect, X conduction band to Gamma valence band).", "Measured on CaS (NaCl type, Fm-3m): band gap 4.43 eV (single crystal, 2 K, indirect, X conduction band to Γ valence band).", "Measured on CaS (Fm-3m): band gap 4.41 eV."], "ground_state": {"method": "r²SCAN", "program": "dft", "energy_above_hull_meV_per_atom": 96, "magnetic_order": "none"}, "notes_on_the_results": {"notes": ["Without the coupling, neither edge is a threefold level that lies clear of the other bands, so no split-off energy is given.", "The remaining notes are on the crystal's structure and ground state.", "The crystal lies 96 meV per atom above another structure of this formula, a measured one (COD 9008606) in space group Fm-3m."]}, "run_times": {"this_property": ["r²SCAN+SOC single point with band energies (4 atoms, 144 k-points, with a search for the band edges over many further k-points): 5 s on 16 vCPUs (AMD EPYC)."]}}